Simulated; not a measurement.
{"step": "Al(CH3CH(CH2)CH3)2(CH2CHCH2)* → Al(CH3CH(CH2)CH3)2* + CH2CHCH2*", "abbreviations": {"CH3CH(CH2)CH3": "isobutyl, C4H9"}, "face": "NiAl(110)", "about": "Part of a network of reactions for the thermal atomic layer deposition of NiAl on itself. The slab was cut from the crystal at rev-vdW-DF2's lattice (a = 2.881 Å), and is 6.2 Å thick, with its lowest 50% of atoms held and Al and Ni outermost. In rev-vdW-DF2 it had the lowest surface energy of 8 endings of 5 low-index faces that aren't polar, each in its smallest cell, at chemical potentials midway between those of the film's equilibria with its two neighbouring solids. In rev-vdW-DF2's tests of this slab with Cl, CO and an adatom, a finer k-mesh than the energies' moved an energy of adsorption by up to 0.02 eV (1.2%), a wider cell (where the site was the same) by 0.01 eV (1.1%), and more held layers by 0.04 eV (2.9%), where the percentages are of those energies' mean size.", "method": "Plane-wave PAW DFT in our DFT code. rev-vdW-DF2 made the structures and vibrations, from starts that learned potentials proposed, and r²SCAN+rVV10, optB88-vdW and RPBE are single points on those structures. optB88-vdW is close kin to rev-vdW-DF2, so their agreement shows little, and RPBE has no dispersion, so it binds large fragments too weakly. A star marks what is adsorbed. Each fragment is alone in its cell on a clean face, where a film that grows is crowded and rough. Energies are electronic, with no zero-point energy unless they say so. The slab is Al56Ni56, with its lowest 56 atoms held, in a cell of 1.64 nm² by 25 Å, with a dipole correction. Its k-mesh is 2×2 shifted for structures and 3×3 for energies, which are extrapolated from a Gaussian smearing of 0.2 eV. Each energy had a search for lower electronic states. rev-vdW-DF2's also tested for a magnet, and the other methods have spin only where it found one. Wavenumbers are with the slab held still, so by the reduced mass the stretch of a bond to one of its atoms is too low, by up to about half where that atom is much the lighter. Reactants and products are each at their lowest found, and apart, from runs that aren't among those timed here. Free molecules and solids were relaxed in rev-vdW-DF2 too, in cells and meshes of their own, and each method has one cutoff for them and the slab. Atoms count as bonded within 1.22 times the sum of their covalent radii plus 0.1 Å, and hollows of different stacking aren't told apart.", "search": "The learned potential PET-MAD began 32 scans, and refined the lowest, which it also tried at 24 other places. Another learned potential climbed from 32 copies of the lowest tops. DFT tried 3 of the lowest paths, and a lower one may exist. Moves between sites and conformers are taken to be faster than the step. One calculator jumped between all these structures, which is the likely cause of any warning on its trajectory's energy.", "known_errors": ["Against 15 barriers of small molecules on Ru, Rh, Ir and NiAl, derived from measurements (three are those of functionals that match molecular beams, one of them RPBE), the mean absolute error was 0.41 eV (46% of the mean size) in rev-vdW-DF2, 0.50 (55%) in r²SCAN+rVV10, 0.35 (39%) in optB88-vdW and 0.16 (18%) in RPBE. On average rev-vdW-DF2 put the 7 from the gas 0.56 eV (77%) too low, the 5 splittings on the surface 0.29 eV (31%) too low and the 3 recombinations 0.28 eV (22%) too high. In rev-vdW-DF2, 29 differences between them of over 0.2 eV (0.87 on average) were 58% off, and 86% had the right sign. So rev-vdW-DF2 missed our pass mark (0.2 eV and 25%, with differences under 50% off and 85% right in sign). RPBE met it. Trends between faces are barely tested. No measured case had a halogen, a precursor or a large ligand, or was on Mo or a silicide.", "In all 26 whole reactions that were checked against tabulated enthalpies (of metal halides, carbonyls and RuO₄), all four methods put the way from the gaseous precursor to the film too far uphill, by a mean 1.6 to 1.9 eV a molecule (47% to 57% of the mean size). Their spread doesn't show this error, and how it's shared among the steps is unknown.", "A random 162 steps were searched again on PET-MAD alone, about three times as hard and from another seed. In rev-vdW-DF2 its top was over 0.1 eV lower (about 14% of a typical barrier) in 24, and that much higher in 11. Only 10 of the lower ones were converged saddles that lead to the products, and those were at most 0.5 eV lower.", "As a test of the program alone, VASP made r²SCAN+rVV10 single points on the same structures for 1099 steps of smaller fragments without spin. Its barriers differed from our DFT code's by a mean 0.004 eV (0.6% of their mean size), and by at most 0.03."], "outcome": "The top is a saddle that was converged on DFT's forces, with a negative curvature along its mode. DFT relaxations from its two sides gave the structures before and after it. Those could stop at 0.05 eV/Å, so either may be a shelf and no true minimum.", "top_above_the_reactants_eV": {"rev-vdW-DF2": 0.13, "r²SCAN+rVV10": 0.16, "optB88-vdW": 0.1, "RPBE": 0.14, "range": "0.06 eV, 45% of their mean size (0.06 eV without RPBE)"}, "top_above_the_free_molecule_eV": {"rev-vdW-DF2": -1.47, "r²SCAN+rVV10": -1.68, "optB88-vdW": -1.45, "RPBE": 0.4, "range": "2.08 eV, 166% of their mean size (0.23 eV without RPBE)", "signs": "differ, but only by RPBE's"}, "reaction_energy_eV": {"rev-vdW-DF2": -0.31, "r²SCAN+rVV10": -0.26, "optB88-vdW": -0.38, "RPBE": -0.37, "range": "0.12 eV, 36% of their mean size (0.12 eV without RPBE)", "signs": "agree"}, "rates": {"about": "By transition-state theory, at kT/h over the highest in free energy of the top and the two sides, with no tunnelling, diffusion or count of equivalent paths. Where two fragments meet, a constant is per site, and is to be multiplied by both coverages. The adsorbate's atoms vibrate harmonically on a rigid slab, with imaginary modes and those under 50 cm⁻¹ raised to that, which understates the entropy of what is loosely bound.", "°C": [200, 300, 400], "forward": {"rev-vdW-DF2_zero_point_change_to_the_top_eV": -0.01, "rev-vdW-DF2_prefactor_over_the_top_at_300_°C_per_s": "1.9e+12", "log10_rate_constant_per_s": {"rev-vdW-DF2": [11.0, 11.3, 11.4], "r²SCAN+rVV10": [10.7, 11.0, 11.2], "optB88-vdW": [11.4, 11.5, 11.7], "RPBE": [10.9, 11.2, 11.4], "range": [0.7, 0.5, 0.5], "range_without_RPBE": [0.7, 0.5, 0.5]}}, "backward": {"rev-vdW-DF2_zero_point_change_to_the_top_eV": 0.02, "rev-vdW-DF2_prefactor_over_the_top_at_300_°C_per_s": "3.7e+11", "log10_rate_constant_per_s": {"rev-vdW-DF2": [6.7, 7.6, 8.1], "r²SCAN+rVV10": [6.9, 7.7, 8.2], "optB88-vdW": [6.3, 7.2, 7.8], "RPBE": [5.9, 6.9, 7.6], "range": [1.0, 0.8, 0.6], "range_without_RPBE": [0.6, 0.5, 0.4]}}, "from_the_gas": {"about": "Of an ideal gas that is trapped at every collision, and then either leaves or takes this step, on 15 sites a nm².", "collisions_per_site_and_s_at_10_Pa": [6000.0, 5400.0, 5000.0], "log10_chance_per_collision": {"rev-vdW-DF2": [0.0, 0.0, 0.0], "r²SCAN+rVV10": [0.0, 0.0, 0.0], "optB88-vdW": [0.0, 0.0, 0.0], "RPBE": [-11.2, -10.4, -9.8], "range": [11.2, 10.4, 9.8], "range_without_RPBE": [0.0, 0.0, 0.0]}}}, "in_rev-vdW-DF2": {"apart": {"Al(CH3CH(CH2)CH3)2(CH2CHCH2)*": "Al to 2 Al and 2 Ni; C to 1 Ni (×3)", "Al(CH3CH(CH2)CH3)2*": "Al to 2 Al and 2 Ni", "CH2CHCH2*": "C to 1 Ni (×2); C to 1 Al"}, "along_the_path": {"before": {"eV_against_the_top_on_the_structures_mesh": -0.03, "parting_Al1–C28_Å": 2.5, "bonded": "Al to 2 Al and 2 Ni; C to 1 Ni (×3)"}, "top": {"eV_against_the_top_on_the_structures_mesh": 0.0, "parting_Al1–C28_Å": 3.02, "bonded": "Al to 1 Al and 1 Ni; C to 1 Ni (×3)"}, "after": {"eV_against_the_top_on_the_structures_mesh": -0.28, "parting_Al1–C28_Å": 4.86, "bonded": "Al to 2 Al and 2 Ni; C to 1 Ni (×3)"}}, "at_the_top": {"bonds_to_the_slab_Å": {"Al1–Ni(s)": [2.37], "Al1–Al(s)": [3.11], "C28–Ni(s)": [2.06], "C31–Ni(s)": [2.19], "C33–Ni(s)": [2.08]}, "own_bonds_Å": {"Al1–C2": 2.02, "C2–C5": 1.54, "C5–C7": 1.53, "C5–C11": 1.53, "Al1–C15": 2.0, "C15–C18": 1.53, "C18–C20": 1.53, "C18–C24": 1.53, "C28–C31": 1.47, "C31–C33": 1.42}, "bader_charge_e": 0.09, "bader_charges_e": {"Al1": 1.98, "C2": -0.67, "C5": 0.08, "C7": 0.02, "C11": 0.02, "C15": -0.67, "C18": 0.07, "C20": 0.02, "C24": 0.02, "C28": -0.2, "C31": -0.13, "C33": -0.17}, "work_function_eV": {"clean": 4.87, "with_it": 4.45}, "d_band_centre_of_the_bonded_atoms_when_clean_eV": -1.54, "largest_move_of_a_slab_atom_Å": 0.33, "wavenumbers_cm-1": "18i 20 41 52 62 67 88 92 95 106 125 133 139 164 195 211 233 235 261 266 275 322 339 350 366 375 413 418 423 469 561 576 597 644 656 730 810 815 861 892 893 898 922 932 934 937 944 974 994 1002 1018 1046 1052 1133 1140 1155 1157 1169 1181 1183 1204 1294 1296 1298 1301 1341 1343 1350 1360 1361 1377 1380 1410 1423 1430 1433 1433 1443 1446 1447 1448 1453 2745 2831 2842 2861 2901 2903 2915 2915 2916 2919 2928 2966 2972 2981 2983 2984 2988 2989 2993 2998 3000 3006 3094", "structure_Å": "Al1 0.00 0.00 2.14; C2 -1.19 1.30 3.13; H3 -2.11 1.40 2.53; H4 -1.49 0.72 4.03; C5 -0.74 2.70 3.58; H6 -0.22 3.20 2.74; C7 0.23 2.63 4.77; H8 1.09 1.98 4.57; H9 0.60 3.63 5.04; H10 -0.29 2.22 5.65; C11 -1.94 3.58 3.93; H12 -2.61 3.69 3.06; H13 -1.63 4.59 4.24; H14 -2.52 3.13 4.75; C15 0.69 -1.34 3.46; H16 0.86 -0.77 4.39; H17 -0.28 -1.87 3.63; C18 1.80 -2.38 3.27; H19 1.76 -2.76 2.22; C20 3.18 -1.78 3.49; H21 3.27 -1.38 4.51; H22 3.38 -0.95 2.78; H23 3.98 -2.52 3.34; C24 1.60 -3.61 4.17; H25 2.39 -4.36 3.99; H26 1.62 -3.32 5.23; H27 0.63 -4.09 3.97; C28 2.42 1.81 2.07; H29 1.82 2.66 2.43; H30 2.22 0.93 2.70; C31 3.85 2.12 2.04; H32 4.53 1.28 2.26; C33 4.40 3.42 2.10; H34 3.73 4.24 2.40; H35 5.43 3.54 2.42; Al(s) -0.41 2.16 -0.06; Ni(s) -0.38 -0.38 -0.17; Ni(s) 1.96 1.34 0.13; Ni(s) 4.35 2.96 0.07"}}, "notes": ["Whatever has over nine atoms other than H is in a wider cell than the rest. Each energy is taken against its own cell's clean slab.", "In RPBE the reactant lies above the free molecule at this structure, so that method's rates here mean little.", "No barrier was sought between the gas and its adsorbed state."], "run_times": ["a search for a fragment's poses with the learned potential PET-MAD (147 atoms): 2,003 s on 16 vCPUs (AMD EPYC).", "a search for a step's saddles with the learned potential PET-MAD (147 atoms): 1,955 s on 16 vCPUs (AMD EPYC).", "rev-vdW-DF2 search for a saddle and its ends in our DFT code, with the learned potential PET-MAD choosing the steps, 2 runs (147 atoms): 419 to 1,536 s each on 16 vCPUs (AMD EPYC).", "rev-vdW-DF2 relaxation of a slab in our DFT code (112 atoms): 39 s on 16 vCPUs (AMD EPYC).", "rev-vdW-DF2 single point on a slab in our DFT code, with a search for lower electronic states, 3 runs (112 to 147 atoms): 30 to 656 s each on 16 vCPUs (AMD EPYC).", "r²SCAN+rVV10 single point on a slab in our DFT code, with a search for lower electronic states, 2 runs (112 to 147 atoms): 181 to 437 s each on 16 vCPUs (AMD EPYC).", "optB88-vdW single point on a slab in our DFT code, with a search for lower electronic states, 2 runs (112 to 147 atoms): 49 to 146 s each on 16 vCPUs (AMD EPYC).", "RPBE single point on a slab in our DFT code, with a search for lower electronic states, 2 runs (112 to 147 atoms): 39 to 77 s each on 16 vCPUs (AMD EPYC).", "searches for saddles and their ends with a learned potential, and not DFT (147 atoms): 24 s on one shared H100.", "rev-vdW-DF2 force constants of an adsorbate by finite differences in our DFT code, 6 runs (147 atoms): 1,234 to 1,716 s each on 16 vCPUs (AMD EPYC)."]}